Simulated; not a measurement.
{"formula": "C9H12Cu2N8O3", "space_group": "P-1", "property": "Bader charges", "method": {"name": "r²SCAN+rVV10, with Bader's analysis of the density", "program": "our DFT code", "known_error": "In our tests on over 100 crystals, our DFT code's and VASP's mean charges of an element differed by 0.01 e in the median, and by about 0.3 e at most, in perchlorates, where our DFT code's match a calculation with all the electrons."}, "notes": ["Sites are numbered by element in the order of the structure's list, and are given only where an element's atoms differ by 0.05 e or more.", "A Bader charge is not an oxidation state: in a salt it's usually smaller, and in an alloy it also counts how the atoms share the space.", "Our own script averages the atoms' charges, and gives any maximum of the density on a bond between two like atoms of a non-metal or metalloid to those atoms.", "The remaining notes are on the crystal's structure and ground state.", "r²SCAN binds monovalent Cu in oxides too weakly against divalent Cu and the metal, by about 0.1 eV for each Cu atom in our test against measurement. So it makes Cu₂O unstable against CuO and Cu, though the real one is stable.", "Without a U, the gap in r²SCAN+rVV10 of a compound with moments on an open d shell can be several times too narrow.", "r²SCAN+rVV10 can choose the wrong magnetic order, or give one to a crystal that really has none."], "values": {"mean_charges_e": {"Cu": 1.21, "C": 1.1, "O": -1.2, "N": -1.36, "H": 0.18}, "charges_of_unlike_sites_e": {"C1": -0.06, "C2": 1.69, "C3": 1.76, "C4": 0.32, "C5": 1.8, "C6": 0.54, "C7": 1.83, "C8": 1.73, "C9": 0.31, "O1": -1.25, "O2": -1.25, "O3": -1.11, "N1": -1.13, "N2": -1.37, "N3": -1.41, "N4": -1.55, "N5": -1.36, "N6": -1.43, "N7": -1.1, "N8": -1.53, "H1": 0.46, "H2": 0.43, "H3": 0.06, "H4": 0.08, "H5": 0.05, "H6": 0.05, "H7": 0.05, "H8": 0.42, "H9": 0.45, "H10": 0.0, "H11": 0.06, "H12": 0.05}, "mean_basin_volumes_Å3": {"Cu": 9.9, "C": 7.2, "O": 14.4, "N": 16.5, "H": 5.5}}, "structure": {"cell": {"a": 7.957, "b": 8.503, "c": 10.562, "alpha": 75.62, "beta": 77.94, "gamma": 76.3}, "sites": [["Cu", "2i", 0.0175, 0.1275, 0.3394], ["Cu", "2i", 0.4193, 0.9771, 0.1619], ["C", "2i", -0.002, 0.7585, 0.1411], ["C", "2i", 0.0866, 0.8662, 0.1873], ["C", "2i", 0.1663, 0.577, 0.8846], ["C", "2i", 0.2061, 0.3654, 0.3428], ["C", "2i", 0.3249, 0.8191, 0.4768], ["C", "2i", 0.342, 0.2132, 0.3186], ["C", "2i", 0.3411, 0.318, 0.9318], ["C", "2i", 0.427, 0.3485, 0.6075], ["C", "2i", 0.5039, 0.2524, 0.2226], ["O", "2i", 0.0097, 0.9199, 0.2903], ["O", "2i", 0.2298, 0.897, 0.1179], ["O", "2i", 0.261, 0.1203, 0.2635], ["N", "2i", 0.0487, 0.3054, 0.4214], ["N", "2i", 0.0746, 0.6943, 0.8343], ["N", "2i", 0.2151, 0.8799, 0.5528], ["N", "2i", 0.2699, 0.462, 0.953], ["N", "2i", 0.3013, 0.4527, 0.6114], ["N", "2i", 0.4122, 0.1809, 0.9289], ["N", "2i", 0.3989, 0.9029, 0.8189], ["N", "2i", 0.4397, 0.7739, 0.3809], ["H", "2i", 0.0623, 0.6046, 0.5828], ["H", "2i", 0.0623, 0.256, 0.5181], ["H", "2i", 0.0999, 0.2911, 0.7803], ["H", "2i", 0.0668, 0.1667, 0.942], ["H", "2i", 0.0942, 0.6592, 0.1044], ["H", "2i", 0.1718, 0.4368, 0.2475], ["H", "2i", 0.2527, 0.4425, 0.3917], ["H", "2i", 0.3188, 0.9703, 0.7524], ["H", "2i", 0.3212, 0.8795, 0.9089], ["H", "2i", 0.3803, 0.1396, 0.414], ["H", "2i", 0.415, 0.6962, 0.7329], ["H", "2i", 0.4652, 0.3416, 0.1348]], "relaxed_in": "r²SCAN+rVV10", "starting_structure": "a measured one from the Crystallography Open Database"}, "ground_state": {"method": "r²SCAN+rVV10", "program": "our DFT code", "energy_above_hull_meV_per_atom": 250, "magnetic_order": "ferrimagnetic"}, "notes_on_the_results": {"notes": ["The remaining notes are on the crystal's structure and ground state.", "Its volume ends 8% smaller than in the measured structure from which it began. The calculation leaves out thermal and zero-point expansion.", "Its opposed Cu moments are equal, as in an antiferromagnet, and it counts as ferrimagnetic only because no symmetry relates their sites."]}, "run_times": {"this_property": ["Our DFT code, r²SCAN+rVV10 single point with Bader charges (68 atoms, 72 k-points, spin-polarised): 3.2 min on 16 vCPUs (AMD EPYC)."]}}